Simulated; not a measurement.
{"material": "LaS on 4H-SiC(000-1)", "family": "contacts to silicon carbide", "design": {"semiconductor": "4H-SiC", "face": "(000-1)", "contact": "LaS"}, "name": "LaS on 4H-SiC(000-1)", "semiconductor": "4H-SiC", "semiconductor_face": "(000-1)", "contact": "LaS", "contact_structure": "relaxed from COD 1539531", "contact_space_group": "Fm-3m", "spin": "none, so any magnetic order is left out", "terminating_element": null, "segregated_element": null, "method": "Periodic cells of alternating semiconductor and contact, each with two interfaces and its own orientation of the contact, which takes the strain. The learned potential PET-MAD chose each cell's endings and arrangement. Our DFT code then relaxed all but the semiconductor's middle in r²SCAN (PAW, 480 eV). A barrier joins r²SCAN's Fermi level to the bulk's HSE06 band edges through the electrostatic potential in that middle, with spin–orbit coupling in the valence edge. It is the named face's, and the interface energy is the mean of that face's and the opposite one's. The interface energy is against the bulk semiconductor and the strained contact, whose strain energy is the learned potential's, at the chemical potentials given, which are in the middle of any range that is left free, and against the pure element for any added atoms. That with no reservoir has each cell at the potentials that favour it least, of those that the two crystals allow. A relaxation has settled once its forces are under 0.12 eV/Å and the next step promises under 0.03 eV, or once they are under 0.35 eV/Å and two steps have gained under 0.03 eV.", "check_against_measurements": {"summary": "This method failed its comparison with measurements on such contacts. Against 8 published barriers of cleanly laid or reacted contacts on bare 6H-SiC, it was 0.39 eV off (root mean square), and 0.18 eV too high on average. Seven more, on oxygen-covered 3C-SiC, were 0.71 eV too low. Over all 15, the difference between two contacts was 0.51 eV off, which is worse than the 0.41 eV of predicting none, and had the right sign in only 12 of 23 pairs that differ by 0.2 eV or more. Most compounds, and interface energies, are unchecked. The calculated gaps are 0.11 to 0.14 eV under the measured ones in Hara's thesis (Kyoto University). So these values are this method's, and aren't known to be a real contact's.", "properties": {}}, "notes": ["with one cell, the barrier is that of the arrangement found, and another search could give a different one", "on this polar face the barrier is rough, as the potential's slope in the semiconductor's middle is followed in a straight line to the face", "every interface is clean and at 0 K; the search lets the outer 3 to 4 Å of each crystal mix, which for a reactive metal can take up most or all of the contact, as that may be only 11 Å thick", "the search is short and can miss the lowest arrangement, and the barriers have no image lowering or band bending", "the k-mesh is shifted to leave out the zone's centre, so states at a band's very edge aren't sampled; a negative barrier means that the Fermi level lies in the band, and its size is rough", "VASP supplied the band edges' small steps from the k-mesh to the true extrema, and the spin–orbit shift", "the search could add or remove outer atoms, so the element that meets the contact needn't be the one that usually ends this face"], "electron_barrier_eV": 2.18, "hole_barrier_eV": 0.96, "hse06_band_gap_eV": 3.14, "interface_energy_J_per_m2": 2.08, "interface_energy_with_no_reservoir_J_per_m2": 2.42, "values_are": "means over the cells", "cells_without_a_result": 0, "barrier_standard_error_eV": 0.27, "barrier_standard_error_is": "from the 0.27 eV by which such a contact's cells usually scatter", "chemical_potentials_against_the_elements_eV": {"Si": -0.36, "C": -0.36, "La": -2.44, "S": -2.44}, "cells": [{"contact_face": "(111)", "contact_strains_percent": [-2.3, -2.3], "area_angstrom2": 57.4, "formula": "C63La16S17Si63", "electron_barrier_eV": 2.18, "hole_barrier_eV": 0.96, "interface_energy_J_per_m2": 2.08, "rough_electron_barrier_at_the_opposite_face_eV": 1.08, "k_mesh": [4, 4, 1], "largest_force_eV_per_angstrom": 0.044, "relaxation_settled": true, "thickest_mixed_layer_angstrom": 0.0, "contact_atoms": 33, "contact_atoms_over_3.6_angstrom_from_the_semiconductors": 22, "structure_from_the_learned_potential": {"lattice_angstrom": [[6.152, 5.327, 0.0], [-7.689, 2.664, 0.0], [-3.162, -2.123, 37.326]], "species": ["La", "La", "La", "La", "S", "S", "S", "S", "S", "Si", "Si", "Si", "Si", "Si", "Si", "Si", "C", "C", "C", "C", "C", "C", "C", "Si", "Si", "Si", "Si", "Si", "Si", "Si", "C", "C", "C", "C", "C", "C", "C", "Si", "Si", "Si", "Si", "Si", "Si", "Si", "C", "C", "C", "C", "C", "C", "C", "Si", "Si", "Si", "Si", "Si", "Si", "Si", "C", "C", "C", "C", "C", "C", "C", "Si", "Si", "Si", "Si", "Si", "Si", "Si", "C", "C", "C", "C", "C", "C", "C", "Si", "Si", "Si", "Si", "Si", "Si", "Si", "C", "C", "C", "C", "C", "C", "C", "Si", "Si", "Si", "Si", "Si", "Si", "Si", "C", "C", "C", "C", "C", "C", "C", "Si", "Si", "Si", "Si", "Si", "Si", "Si", "C", "C", "C", "C", "C", "C", "C", "Si", "Si", "Si", "Si", "Si", "Si", "Si", "C", "C", "C", "C", "C", "C", "C", "La", "La", "La", "La", "S", "S", "S", "S", "La", "La", "La", "La", "S", "S", "S", "S", "La", "La", "La", "La", "S", "S", "S", "S"], "cartesian_positions_angstrom": [[-1.39, 6.577, -14.506], [-4.692, 3.973, -14.482], [2.725, 5.046, -13.536], [-1.145, 2.943, -13.498], [-3.06, 5.312, -12.586], [-0.558, 0.354, -12.551], [1.512, 2.666, -12.528], [0.085, 5.347, -12.476], [-3.96, 2.276, -12.474], [3.068, 5.307, -10.461], [-1.516, 2.694, -10.451], [-0.08, 0.044, -10.396], [-3.081, 5.318, -10.369], [1.548, 2.677, -10.353], [-4.543, 2.621, -10.351], [0.017, 5.338, -10.324], [-6.147, 3.526, -9.88], [-1.549, 6.238, -9.828], [3.085, 3.529, -9.758], [0.029, 3.568, -9.738], [-3.063, 3.568, -9.75], [-1.571, 0.913, -9.74], [1.541, 6.208, -9.728], [-6.152, 3.543, -7.895], [-1.546, 6.228, -7.878], [-1.551, 0.898, -7.871], [3.078, 3.548, -7.862], [0.011, 3.555, -7.854], [-3.072, 3.558, -7.86], [1.546, 6.213, -7.848], [0.006, 1.772, -7.27], [-0.006, 7.105, -7.268], [-4.622, 4.432, -7.263], [-1.533, 4.451, -7.263], [4.612, 4.442, -7.26], [1.547, 4.441, -7.242], [-3.078, 1.786, -7.244], [0.003, 1.774, -5.356], [1.541, 4.44, -5.344], [-4.617, 4.438, -5.352], [4.613, 4.441, -5.352], [-3.075, 1.78, -5.345], [-1.536, 4.445, -5.351], [-0.003, 7.106, -5.352], [-6.152, 3.551, -4.727], [3.077, 3.55, -4.726], [-3.074, 3.556, -4.728], [-1.538, 6.218, -4.727], [-1.536, 0.889, -4.729], [0.0, 3.551, -4.73], [1.536, 6.219, -4.727], [-6.152, 3.552, -2.832], [3.076, 3.552, -2.832], [-3.076, 3.552, -2.832], [-1.538, 6.215, -2.832], [-1.538, 0.888, -2.832], [0.0, 3.552, -2.832], [1.538, 6.215, -2.832], [-4.614, 2.664, -2.209], [-3.076, 5.327, -2.209], [-1.538, 2.664, -2.209], [0.0, 5.327, -2.209], [0.0, 0.0, -2.209], [1.538, 2.664, -2.209], [3.076, 5.327, -2.209], [-4.614, 2.664, -0.315], [-3.076, 5.327, -0.315], [-1.538, 2.664, -0.315], [0.0, 5.327, -0.315], [0.0, 0.0, -0.315], [1.538, 2.664, -0.315], [3.076, 5.327, -0.315], [-6.152, 3.552, 0.315], [3.076, 3.552, 0.315], [-3.076, 3.552, 0.315], [-1.538, 6.215, 0.315], [-1.538, 0.888, 0.315], [0.0, 3.552, 0.315], [1.538, 6.215, 0.315], [-6.152, 3.552, 2.203], [3.076, 3.552, 2.203], [-3.076, 3.552, 2.203], [-1.538, 6.215, 2.203], [-1.538, 0.888, 2.203], [0.0, 3.552, 2.203], [1.538, 6.215, 2.203], [0.0, 1.776, 2.826], [1.538, 4.44, 2.826], [-4.614, 4.44, 2.826], [4.614, 4.44, 2.826], [-3.076, 1.776, 2.826], [-1.538, 4.44, 2.826], [0.0, 7.103, 2.826], [0.003, 1.777, 4.723], [1.538, 4.44, 4.728], [-4.613, 4.439, 4.724], [4.614, 4.436, 4.723], [-3.079, 1.777, 4.723], [-1.537, 4.438, 4.728], [-0.001, 7.102, 4.728], [-6.149, 3.552, 5.355], [3.075, 3.549, 5.356], [-3.078, 3.552, 5.356], [-1.541, 6.213, 5.358], [-1.538, 0.887, 5.34], [0.002, 3.549, 5.358], [1.538, 6.217, 5.358], [-1.538, 0.885, 7.222], [-3.086, 3.552, 7.25], [3.077, 3.539, 7.25], [-6.144, 3.555, 7.249], [-1.539, 6.207, 7.255], [1.533, 6.215, 7.256], [0.004, 3.551, 7.256], [-0.002, 0.008, 7.844], [3.086, 5.319, 7.845], [-1.548, 2.653, 7.845], [-0.001, 5.324, 7.857], [-3.083, 5.32, 7.882], [1.544, 2.658, 7.882], [-4.615, 2.668, 7.881], [-0.001, 0.038, 9.731], [-1.571, 2.641, 9.732], [3.111, 5.307, 9.733], [0.0, 5.325, 9.774], [-3.05, 5.34, 9.801], [1.512, 2.677, 9.8], [-4.613, 2.63, 9.8], [-1.522, 6.23, 10.334], [1.544, 6.19, 10.337], [-0.023, 3.556, 10.338], [3.077, 3.564, 10.464], [-3.064, 3.54, 10.463], [-6.164, 3.544, 10.464], [-1.537, 0.886, 10.47], [-4.616, 4.435, 12.344], [-0.934, 3.075, 12.541], [-1.486, 7.255, 12.541], [2.41, 5.641, 12.543], [1.483, 3.5, 14.238], [-2.326, 4.952, 14.233], [-5.321, 2.195, 14.232], [-1.542, 0.882, 14.371], [0.786, 1.311, 16.079], [-3.085, 2.685, 16.07], [3.826, 3.978, 16.085], [-0.005, 5.328, 16.045], [-4.62, 4.43, 17.824], [-0.772, 3.114, 17.751], [-1.532, 7.082, 17.793], [2.289, 5.788, 17.774], [-1.542, 0.907, 19.466], [-5.374, 2.191, 19.54], [1.494, 3.574, 19.488], [-2.282, 4.853, 19.507], [0.74, 1.4, 21.272], [-3.005, 2.577, 21.346], [3.756, 4.051, 21.182], [0.011, 5.285, 21.42]]}, "structure_relaxed_in_r2scan": {"lattice_angstrom": [[6.152, 5.327, 0.0], [-7.689, 2.664, 0.0], [-3.161, -2.132, 37.296]], "species": ["La", "La", "La", "La", "S", "S", "S", "S", "S", "Si", "Si", "Si", "Si", "Si", "Si", "Si", "C", "C", "C", "C", "C", "C", "C", "Si", "Si", "Si", "Si", "Si", "Si", "Si", "C", "C", "C", "C", "C", "C", "C", "Si", "Si", "Si", "Si", "Si", "Si", "Si", "C", "C", "C", "C", "C", "C", "C", "Si", "Si", "Si", "Si", "Si", "Si", "Si", "C", "C", "C", "C", "C", "C", "C", "Si", "Si", "Si", "Si", "Si", "Si", "Si", "C", "C", "C", "C", "C", "C", "C", "Si", "Si", "Si", "Si", "Si", "Si", "Si", "C", "C", "C", "C", "C", "C", "C", "Si", "Si", "Si", "Si", "Si", "Si", "Si", "C", "C", "C", "C", "C", "C", "C", "Si", "Si", "Si", "Si", "Si", "Si", "Si", "C", "C", "C", "C", "C", "C", "C", "Si", "Si", "Si", "Si", "Si", "Si", "Si", "C", "C", "C", "C", "C", "C", "C", "La", "La", "La", "La", "S", "S", "S", "S", "La", "La", "La", "La", "S", "S", "S", "S", "La", "La", "La", "La", "S", "S", "S", "S"], "cartesian_positions_angstrom": [[-1.383, 6.578, -14.492], [-4.656, 3.964, -14.465], [2.712, 5.077, -13.565], [-1.131, 2.917, -13.539], [-3.049, 5.306, -12.584], [-0.621, 0.36, -12.528], [1.514, 2.653, -12.534], [0.089, 5.344, -12.472], [-3.915, 2.257, -12.462], [3.066, 5.31, -10.491], [-1.517, 2.687, -10.484], [-0.084, 0.038, -10.379], [-3.087, 5.311, -10.367], [1.549, 2.679, -10.357], [-4.551, 2.624, -10.343], [0.018, 5.338, -10.322], [-6.152, 3.528, -9.867], [-1.552, 6.23, -9.816], [3.085, 3.532, -9.763], [0.027, 3.566, -9.746], [-3.065, 3.562, -9.75], [-1.572, 0.912, -9.74], [1.541, 6.21, -9.727], [-6.154, 3.542, -7.889], [-1.547, 6.226, -7.875], [-1.555, 0.898, -7.88], [3.076, 3.549, -7.87], [0.009, 3.553, -7.865], [-3.073, 3.555, -7.865], [1.547, 6.212, -7.853], [0.002, 1.772, -7.263], [-0.005, 7.103, -7.26], [-4.622, 4.434, -7.254], [-1.534, 4.448, -7.259], [4.61, 4.443, -7.254], [1.545, 4.439, -7.238], [-3.078, 1.785, -7.238], [0.003, 1.774, -5.357], [1.542, 4.439, -5.347], [-4.618, 4.437, -5.353], [4.612, 4.44, -5.353], [-3.077, 1.78, -5.348], [-1.537, 4.444, -5.353], [-0.003, 7.106, -5.353], [-6.153, 3.551, -4.724], [3.077, 3.549, -4.724], [-3.076, 3.555, -4.726], [-1.538, 6.218, -4.726], [-1.538, 0.889, -4.728], [-0.001, 3.551, -4.728], [1.536, 6.217, -4.725], [-6.152, 3.552, -2.832], [3.076, 3.552, -2.832], [-3.076, 3.552, -2.832], [-1.538, 6.215, -2.832], [-1.538, 0.888, -2.832], [0.0, 3.552, -2.832], [1.538, 6.215, -2.832], [-4.614, 2.664, -2.209], [-3.076, 5.327, -2.209], [-1.538, 2.664, -2.209], [0.0, 5.327, -2.209], [0.0, 0.0, -2.209], [1.538, 2.664, -2.209], [3.076, 5.327, -2.209], [-4.614, 2.664, -0.315], [-3.076, 5.327, -0.315], [-1.538, 2.664, -0.315], [0.0, 5.327, -0.315], [0.0, 0.0, -0.315], [1.538, 2.664, -0.315], [3.076, 5.327, -0.315], [-6.152, 3.552, 0.315], [3.076, 3.552, 0.315], [-3.076, 3.552, 0.315], [-1.538, 6.215, 0.315], [-1.538, 0.888, 0.315], [0.0, 3.552, 0.315], [1.538, 6.215, 0.315], [-6.152, 3.552, 2.203], [3.076, 3.552, 2.203], [-3.076, 3.552, 2.203], [-1.538, 6.215, 2.203], [-1.538, 0.888, 2.203], [0.0, 3.552, 2.203], [1.538, 6.215, 2.203], [0.0, 1.776, 2.826], [1.538, 4.44, 2.826], [-4.614, 4.44, 2.826], [4.614, 4.44, 2.826], [-3.076, 1.776, 2.826], [-1.538, 4.44, 2.826], [0.0, 7.103, 2.826], [0.002, 1.779, 4.723], [1.538, 4.443, 4.728], [-4.614, 4.442, 4.723], [4.613, 4.439, 4.722], [-3.078, 1.78, 4.722], [-1.537, 4.441, 4.728], [-0.002, 7.105, 4.728], [-6.15, 3.554, 5.352], [3.075, 3.552, 5.352], [-3.078, 3.555, 5.352], [-1.542, 6.217, 5.354], [-1.538, 0.89, 5.338], [0.003, 3.551, 5.354], [1.539, 6.221, 5.354], [-1.538, 0.891, 7.22], [-3.087, 3.56, 7.248], [3.077, 3.543, 7.248], [-6.143, 3.562, 7.248], [-1.538, 6.212, 7.254], [1.531, 6.222, 7.254], [0.006, 3.559, 7.253], [-0.002, 0.015, 7.84], [3.084, 5.327, 7.841], [-1.546, 2.661, 7.84], [-0.0, 5.331, 7.851], [-3.084, 5.326, 7.877], [1.546, 2.663, 7.88], [-4.615, 2.677, 7.879], [-0.006, 0.04, 9.722], [-1.567, 2.649, 9.721], [3.108, 5.318, 9.723], [-0.002, 5.331, 9.775], [-3.05, 5.35, 9.801], [1.508, 2.684, 9.803], [-4.612, 2.634, 9.803], [-1.527, 6.232, 10.341], [1.539, 6.203, 10.349], [-0.016, 3.564, 10.349], [3.078, 3.578, 10.471], [-3.056, 3.544, 10.467], [-6.176, 3.546, 10.471], [-1.539, 0.893, 10.467], [-4.614, 4.429, 12.31], [-0.96, 3.039, 12.509], [-1.471, 7.27, 12.511], [2.418, 5.59, 12.511], [1.466, 3.483, 14.259], [-2.324, 4.932, 14.25], [-5.32, 2.174, 14.246], [-1.558, 0.864, 14.377], [0.796, 1.288, 16.082], [-3.087, 2.682, 16.086], [3.849, 3.957, 16.09], [-0.014, 5.326, 16.072], [-4.606, 4.418, 17.824], [-0.767, 3.091, 17.764], [-1.524, 7.076, 17.802], [2.294, 5.769, 17.778], [-1.536, 0.878, 19.47], [-5.387, 2.183, 19.536], [1.511, 3.556, 19.488], [-2.29, 4.851, 19.506], [0.738, 1.408, 21.264], [-3.002, 2.553, 21.333], [3.77, 4.041, 21.194], [0.014, 5.261, 21.396]]}}], "notes_on_the_results": {"notes": ["the search could add or remove atoms at the chemical potentials given, as if from a reservoir, and the interface energy includes what that gained; had the two crystals been their only source, with pure elements left over, the same cells would give 2.42 J/m², or less if those elements reacted in turn"]}, "run_times": ["structure search with the learned potential PET-MAD (159 atoms): 916 s on 16 vCPUs (AMD EPYC).", "r²SCAN relaxation in our DFT code (159 atoms): 167 s on 16 vCPUs (AMD EPYC).", "r²SCAN single point in our DFT code (159 atoms): 360 s on 16 vCPUs (AMD EPYC)."]}